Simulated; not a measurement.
{"formula": "Bi3CuO6", "space_group": "P2_1", "property": "magnetic ordering temperature, exchange couplings and magnons", "method": {"name": "r²SCAN linear response, with a classical Monte Carlo", "program": "The DFT code and UppASD 6.0.2", "known_error": "On insulators it came within a fifth of the measured ordering temperature for 10 of 16 in our first test, but within a quarter for only 3 of 11 in a second, where it gave 0.5 to 5 times the measured one."}, "notes": ["These values belong to the calculated collinear order, which may well not be the real one, and another order would have others.", "The spins are turned slightly, with all the electrons free to relax, and the energy is mapped on E = −Σ J e·e over pairs of unit vectors, so a positive J favours parallel spins.", "The response is on a k-mesh of 50 points, with 412 empty bands and a smearing of 0.05 eV.", "The response leaves out the U with which the crystal was relaxed.", "The Curie–Weiss temperature is much rougher than an ordering temperature, and can have the wrong sign where couplings compete.", "A coupling's neighbours are the number of such pairs that an atom of its first site has, on average.", "With the same couplings, quantum spins S would have mean-field and Curie–Weiss temperatures (S + 1)/S times as large as these classical ones.", "On Cu, r²SCAN's magnons are probably too high, as Sr₂CuO₂Cl₂'s are by over half.", "An element's sites are numbered as they come in the structure.", "The values leave out spin–orbit coupling.", "The remaining notes are on the crystal's structure and ground state.", "In our tests on ten oxides and oxychlorides of divalent Cu, the gap in r²SCAN with a U missed measured ones by 0.4 eV on average, and was from 1.0 too narrow to 0.4 too wide.", "r²SCAN+U can choose the wrong magnetic order, or give one to a crystal that really has none.", "Where Cu is beyond divalent, the gap and the moments can be false: r²SCAN with a U gave both to LaCuO₃, whose films are paramagnetic metals (Wang et al., arXiv:2504.07369, 2025).", "With a U, an order of the d orbitals can distort a crystal far more than it really does."], "caution": "Some of these results are doubtful; see the notes after them.", "values": {"neel_temperature_K": 107, "mean_field_temperature_K": 261, "curie_weiss_temperature_K": -199, "model_keeps_the_order": true, "magnon_bandwidth_meV": 363, "fastest_magnon_speed_km_per_s": 140, "slowest_magnon_speed_km_per_s": 22, "mean_spins_with_what_they_induce_μB": {"Cu": 0.42}, "chief_couplings": [{"pair": "Cu–Cu", "distance_Å": 3.87, "neighbours": 2, "spins": "opposed", "J_meV": -25.5}, {"pair": "Cu–Cu", "distance_Å": 5.64, "neighbours": 2, "spins": "parallel", "J_meV": 2.3}, {"pair": "Cu–Cu", "distance_Å": 5.99, "neighbours": 2, "spins": "opposed", "J_meV": -4.7}, {"pair": "Cu–Cu", "distance_Å": 7.65, "neighbours": 2, "spins": "parallel", "J_meV": 2.0}, {"pair": "Cu–Cu", "distance_Å": 9.2, "neighbours": 2, "spins": "opposed", "J_meV": -0.06}, {"pair": "Cu–Cu", "distance_Å": 9.2, "neighbours": 2, "spins": "opposed", "J_meV": -0.03}]}, "structure": {"cell": {"a": 7.266, "b": 5.637, "c": 7.648, "beta": 104.52}, "sites": [["Bi", "2a", 0.087, 0, 0.3906], ["Bi", "2a", 0.18, 0.9121, 0.9458], ["Bi", "2a", 0.4107, 0.4961, 0.6505], ["Cu", "2a", 0.4284, 0.4715, 0.1435], ["O", "2a", 0.0213, 0.5886, 0.9237], ["O", "2a", 0.1541, 0.7319, 0.6171], ["O", "2a", 0.1673, 0.2595, 0.6542], ["O", "2a", 0.334, 0.7688, 0.2132], ["O", "2a", 0.4327, 0.3294, 0.3792], ["O", "2a", 0.4786, 0.658, 0.9284]], "relaxed_in": "r²SCAN+U (U = 3 eV on Cu)", "starting_structure": "a calculated one from the Alexandria database"}, "ground_state": {"method": "r²SCAN+U", "program": "dft", "energy_above_hull_meV_per_atom": 114, "magnetic_order": "antiferromagnetic"}, "notes_on_the_results": {"notes": ["In this calculation it is an insulator. That is judged on a k-mesh, between whose points so narrow a gap may close. The moments on O4 (0.11 μB) and O5 (0.12 μB) count as induced, and not as spins.", "All of one atom's couplings add up to: Cu +67.5 meV. In such a sum each counts as positive where it favours this order. The model fades them out between 7 and 14 Å, and each sum is of the faded ones, though the chief couplings are given whole. In the model, parallel spins lie 59 meV per spin above this order, with the structure held.", "In the model this order is stable against every small turn, so no spiral, canting or other order lies lower.", "In one direction its order has next to no stiffness, since its layers or chains are hardly coupled or since couplings cancel, and a lone layer or chain of such spins never quite orders. So the Monte Carlo's figure is only an estimate: the temperature at which the order spreads across the finite sample that was simulated, or across one of its layers. Whether and where the real crystal orders would depend on its anisotropy and on quantum fluctuations, which are left out.", "The magnons are from linear spin-wave theory without anisotropy. The highest magnons lie above this calculation's gap of about 0.18 eV, though the theory assumes that they lie far below the electrons' own excitations. So their bandwidth may be far too high.", "The remaining notes are on the crystal's structure and ground state.", "The crystal's relaxation began in space group Cmc2_1 with 20 atoms in the primitive cell, and didn't keep that symmetry.", "The pattern of the opposed spins is in doubt, since the order that was lowest in rougher runs seems to lack a change of structure by which the ground state gained.", "Against the structure on which the magnetic orders were first compared, the lowest one's relaxation strains the crystal by up to 2.7% and shifts atoms by up to 0.87 Å.", "The ground state's band edges weren't searched for again with spin–orbit coupling, so its gap with that may be too wide."]}, "run_times": {"this_property": ["r²SCAN single point (40 atoms, 32 k-points, spin-polarised, light settings): 77 s on 16 vCPUs (AMD EPYC).", "r²SCAN single point with exchange couplings (40 atoms, 50 k-points, spin-polarised): 18 min on 32 vCPUs (AMD EPYC).", "UppASD, classical Heisenberg Monte Carlo temperature scan with the model's ground state and spin waves (4 spins and 148 couplings per cell, supercells of some thousands of spins): 58 s on 16 vCPUs (Intel Xeon).", "Together these used 10 vCPU-hours."]}}